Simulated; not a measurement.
{"formula": "AsSe2", "space_group": "C2/m", "property": "surface energy and band edges", "of": {"face": "(3 1 0)", "termination": "Se, with Se at 0.14 Å and As at 0.29 Å beneath it as cut"}, "method": {"name": "r²SCAN+rVV10 on a slab, with HSE06 for the band edges that are marked so", "program": "dft", "known_error": "In our tests on ten faces, ionisation energies were on average 0.4 eV off in HSE06 and 0.8 in r²SCAN, and up to 1.1 and 1.7 too low (MgO), and seven faces' affinities 0.3 and 0.4 eV off on average, and up to 0.9 and 1.2; the surface energy is untested."}, "notes": ["Layers, chains or molecules can stay where the learned potential left them, with forces under the limit, so the outer atoms' moves are unsure.", "The cut breaks 7.7 As–Se (2.70 to 2.75 Å) bonds per nm², for the two new faces together.", "The slab is bare and stoichiometric. A learned potential (PET-OMat) chose its cut and starting positions, from which r²SCAN+rVV10 relaxed it, with its middle held. A reconstruction may have been missed."], "caution": "The crystal's structure or ground state is in some doubt; see the notes after the results.", "values": {"surface_energy_J_per_m2": 0.24, "ionisation_energy_eV": 5.28, "electron_affinity_eV": 4.55, "ionisation_energy_hse06_eV": 5.44, "electron_affinity_hse06_eV": 4.33, "gap_at_face_eV": 0.73, "tensile_surface_stress_averaged_over_directions_N_per_m": -0.4, "outer_atoms_move_out_from_slab_middle_A": {"Se": 0.03}}, "structure": {"cell": {"a": 14.973, "b": 3.851, "c": 5.711, "beta": 111.29}, "sites": [["As", "4i", 0.1567, 0, 0.0564], ["Se", "4i", 0.2096, 0, 0.7109], ["Se", "4i", 0.4726, 0, 0.1706]], "relaxed_in": "r²SCAN+rVV10", "starting_structure": "a calculated one from the Alexandria database", "slab": {"atoms": 42, "thickness_A": 20.8, "surface_cell": {"a": 5.71, "b": 9.46, "gamma": 106.7}}}, "ground_state": {"method": "r²SCAN+rVV10", "program": "dft", "energy_above_hull_meV_per_atom": 41, "magnetic_order": "none"}, "notes_on_the_results": {"notes": ["The remaining notes are on the crystal's structure and ground state.", "Another structure of this formula, one from Alexandria in space group C2, lies 26 meV per atom below the crystal.", "At its size, the gap in r²SCAN+rVV10 is typically 20 to 40% too narrow, by our tests, and can be under half the real one."]}, "run_times": {"this_property": ["The learned potential PET-OMat, first guess at the structure, which DFT may not use (6 atoms): 7 s on 4 vCPUs (AMD EPYC).", "The learned potential PET-OMat, screening and relaxations of candidate slabs, 3 runs (at most 128 atoms): from 41 s (1 face) to 3.5 min (14 faces) on 16 vCPUs, summing to 4.9 min.", "r²SCAN+rVV10 relaxation in a fixed cell, 6 runs (cell with vacuum): from 13 s (18 atoms, 18 k-points, 6 steps) to 83 s (42 atoms, 12 k-points, 6 steps) on 16 vCPUs, summing to 5.2 min.", "r²SCAN+rVV10 single point, 9 runs (cell with vacuum): from 13 s (30 atoms, 6 k-points) to 39 s (36 atoms, 20 k-points) on 16 vCPUs, summing to 3.6 min.", "r²SCAN+rVV10 single point, 3 runs (6 atoms): from 20 s (180 k-points) to 22 s (224 k-points) on 4 vCPUs (Intel Xeon), summing to 62 s.", "r²SCAN+rVV10 single point with band energies, 3 runs (cell with vacuum): from 26 s (24 atoms, 32 k-points, bands at 35 k-points) to 1.8 min (36 atoms, 20 k-points, bands at 29 k-points) on 16 vCPUs, summing to 3.4 min.", "r²SCAN+rVV10 single point with band energies (6 atoms, 135 k-points, bands at 1 k-point): 10 s on 4 vCPUs (Intel Xeon).", "HSE06 single point with band energies (6 atoms, 135 k-points, bands at 9 k-points): 22 s on 16 vCPUs (AMD EPYC).", "HSE06 single point, 3 runs (cell with vacuum): from 84 s (18 atoms, 15 k-points) to 2.1 min (24 atoms, 9 k-points) on 16 vCPUs (Intel Xeon), summing to 5.3 min.", "Together these used 6.1 vCPU-hours.", "These runs were for 3 cuts of its faces together."]}}